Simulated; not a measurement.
{"formula": "C4H16Cl4N2O2Pd", "space_group": "P2_1/c", "property": "electric field gradients and quadrupole couplings", "method": {"name": "r²SCAN+rVV10", "program": "dft", "known_error": "In our tests on 74 crystals, 83 quadrupole couplings of various elements lay typically 10% from the measured ones, and within 25% four times in five, though small ones can be far off."}, "notes": ["The gradients are for atoms at rest. Vzz is the tensor's principal value of largest size. A coupling is the size of eQVzz/h, for the isotope's tabulated quadrupole moment Q (Stone, IAEA, INDC(NDS)-0833, 2021). A site's number counts its element's sites in the structure's order.", "Our tests had no ²H, and no ¹⁴N in a molecule. Where water or a CH₃, NH₃ or NH₄ group turns, a measured coupling is an average, and can be far smaller.", "The remaining notes are on the crystal's structure and ground state.", "Another structure of this formula may hold other molecules, as an isomer does, and then isn't a form of the same compound.", "In a crystal of molecules, the gap in r²SCAN+rVV10 was typically 35 to 45% narrower than by G₀W₀ in our tests."], "caution": "Some of these results are doubtful; see the notes after them.", "structure": {"cell": {"a": 8.564, "b": 6.859, "c": 10.84, "beta": 111.76}, "sites": [["N", "4e", 0.3268, 0.0173, 0.4162], ["H", "4e", 0.1527, 0.5938, 0.1445], ["H", "4e", 0.1921, 0.1268, 0.6503], ["H", "4e", 0.2337, 0.0212, 0.3233], ["H", "4e", 0.2702, 0.0269, 0.4866], ["H", "4e", 0.3235, 0.711, 0.4239], ["H", "4e", 0.3763, 0.1825, 0.919], ["H", "4e", 0.4627, 0.6877, 0.8534], ["H", "4e", 0.4963, 0.1676, 0.3529], ["Pd", "2a", 0, 0, 0], ["C", "4e", 0.4149, 0.674, 0.9332], ["C", "4e", 0.4463, 0.182, 0.4313], ["O", "4e", 0.2295, 0.4986, 0.1312], ["Cl", "4e", 0.0128, 0.1759, 0.8209], ["Cl", "4e", 0.2856, 0.0309, 0.1119]], "relaxed_in": "r²SCAN+rVV10", "starting_structure": "a measured one from the Crystallography Open Database"}, "values": {"sites": {"N": {"Vzz_1e21_V_per_m2": -2.42, "asymmetry": 0.75, "isotope": "14N", "quadrupole_coupling_size_MHz": 1.19, "highest_NQR_line_MHz": 1.12}, "H1": {"Vzz_1e21_V_per_m2": 3.79, "asymmetry": 0.12, "isotope": "2H", "quadrupole_coupling_size_MHz": 0.262, "highest_NQR_line_MHz": 0.204}, "H2": {"Vzz_1e21_V_per_m2": 4.2, "asymmetry": 0.1, "isotope": "2H", "quadrupole_coupling_size_MHz": 0.29, "highest_NQR_line_MHz": 0.225}, "H3": {"Vzz_1e21_V_per_m2": 2.97, "asymmetry": 0.04, "isotope": "2H", "quadrupole_coupling_size_MHz": 0.205, "highest_NQR_line_MHz": 0.156}, "H4": {"Vzz_1e21_V_per_m2": 2.21, "asymmetry": 0.04, "isotope": "2H", "quadrupole_coupling_size_MHz": 0.153, "highest_NQR_line_MHz": 0.116}, "H5": {"Vzz_1e21_V_per_m2": 2.66, "asymmetry": 0.08, "isotope": "2H", "quadrupole_coupling_size_MHz": 0.184, "highest_NQR_line_MHz": 0.141}, "H6": {"Vzz_1e21_V_per_m2": 2.69, "asymmetry": 0.07, "isotope": "2H", "quadrupole_coupling_size_MHz": 0.186, "highest_NQR_line_MHz": 0.143}, "H7": {"Vzz_1e21_V_per_m2": 2.66, "asymmetry": 0.05, "isotope": "2H", "quadrupole_coupling_size_MHz": 0.184, "highest_NQR_line_MHz": 0.141}, "H8": {"Vzz_1e21_V_per_m2": 2.65, "asymmetry": 0.06, "isotope": "2H", "quadrupole_coupling_size_MHz": 0.183, "highest_NQR_line_MHz": 0.14}, "Pd": {"Vzz_1e21_V_per_m2": null}, "C1": {"Vzz_1e21_V_per_m2": 3.71, "asymmetry": 0.36}, "C2": {"Vzz_1e21_V_per_m2": 3.86, "asymmetry": 0.39}, "O": {"Vzz_1e21_V_per_m2": -14.4, "asymmetry": 0.8, "isotope": "17O", "quadrupole_coupling_size_MHz": 8.93, "highest_NQR_line_MHz": 2.44}, "Cl1": {"Vzz_1e21_V_per_m2": 17.4, "asymmetry": 0.16, "Vzz_axis": "towards a neighbouring Pd", "isotope": "35Cl", "quadrupole_coupling_size_MHz": 34.4, "highest_NQR_line_MHz": 17.3}, "Cl2": {"Vzz_1e21_V_per_m2": 17.9, "asymmetry": 0.22, "Vzz_axis": "towards a neighbouring Pd", "isotope": "35Cl", "quadrupole_coupling_size_MHz": 35.3, "highest_NQR_line_MHz": 17.8}}}, "ground_state": {"method": "r²SCAN+rVV10", "program": "dft", "energy_above_hull_meV_per_atom": 90, "magnetic_order": "none"}, "notes_on_the_results": {"notes": ["In 10²¹ V/m², Vzz comes out as −17.4 (asymmetry 0.09) at Pd. That isn't given as a value, since it's what is left of large parts that cancel, on which our codes have disagreed.", "By Löwdin's projections, Cl1's p orbital along the axis of Vzz holds 1.65 electrons, and the two across it 1.94 each on average; Cl2's p orbital along the axis of Vzz holds 1.65 electrons, and the two across it 1.94 each on average. These counts move charge from anions to cations, so they compare only between sites with like neighbours, and to about 0.03 electron. In our tests such counts followed large changes of a gradient, but not always those of about 10%.", "Where the asymmetry is near 1, Vzz's sign and axis say little.", "The remaining notes are on the crystal's structure and ground state.", "Another structure of this formula, a measured one (COD 2228494) in space group P2_1/c too but with its atoms arranged differently, lies 13 meV per atom above the crystal."]}, "run_times": {"this_property": ["r²SCAN+rVV10 single point with electric field gradients (58 atoms, 72 k-points): 10 s on 16 vCPUs (AMD EPYC).", "r²SCAN+rVV10 single point (58 atoms, 72 k-points): 19 s on 16 vCPUs (AMD EPYC).", "Together these used 7.7 vCPU-minutes."]}}